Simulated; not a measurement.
{"step": "CH3CH2I* → CH3CHI* + H*", "covered_by": "F*, 10 in the cell, or 9.9 a nm²", "face": "Rh(111)", "about": "Part of a network of reactions for the thermal atomic layer deposition of Rh on itself. The slab was cut from the crystal at rev-vdW-DF2's lattice (a = 3.811 Å), and is 6.6 Å thick, with its lowest 50% of atoms held. In rev-vdW-DF2's tests of this slab with Cl, CO and an adatom, a finer k-mesh than the energies' moved an energy of adsorption by up to 0.01 eV (0.6%), a wider cell (where the site was the same) by 0.04 eV (2.1%), and more held layers by 0.06 eV (3.0%), where the percentages are of those energies' mean size. The clean slab has no moment in rev-vdW-DF2, but r²SCAN+rVV10 has a magnetic state that is 3 meV an atom lower, which isn't used.", "method": "Plane-wave PAW DFT in our DFT code. rev-vdW-DF2 made the structures and vibrations, from starts that learned potentials proposed, and r²SCAN+rVV10, optB88-vdW and RPBE are single points on those structures. optB88-vdW is close kin to rev-vdW-DF2, so their agreement shows little. RPBE has no dispersion, so it binds large fragments too weakly, to the slab and to each other. A star marks what is adsorbed. Energies are electronic, with no zero-point energy unless they say so. PET-MAD ran with D3 dispersion. The slab is Rh64, with its lowest 32 atoms held, in a cell of 1.01 nm² by 25 Å, with a dipole correction. Its k-mesh is 2×2 shifted for structures and 3×3 shifted for energies, which are extrapolated from a Gaussian smearing of 0.2 eV. Each energy had a search for lower electronic states. rev-vdW-DF2's also tested for a magnet, and the other methods have spin only where it found one. In a bond or a structure the slab's atoms are marked (s) and the layer's (l), and z is from the slab's highest atom under the layer alone. Atoms count as bonded within 1.22 times the sum of their covalent radii plus 0.1 Å, and hollows of different stacking aren't told apart. Wavenumbers are with the slab held still, so by the reduced mass the stretch of a bond to one of its atoms is too low, by up to about half where that atom is much the lighter. The layer is held still too, so the stretch of a heavy atom's bond to one of its light atoms can be several times too low. The layer's copies are spectators, and whatever the equation names is added to them. Every structure has that same count, which stay whole on the slab but are arranged anew, and its energy is taken against the layer alone, as its own search arranged it, which needn't be the lowest way. What is added can squeeze the spectators into the rest of a small cell, which can cost more than on a wide face at this coverage. Only a metal atom that is added, bare or in a complex, may bond to spectators, and not if one of its ligands is their like. Any other bond to one counts as another species, and so as another step. Whether such a layer would form, or last at a process's temperature, isn't tested here. Each reactant and product is at its lowest found, in a cell of its own with the whole layer.", "the_layer_alone_in_rev-vdW-DF2": {"copies_by_their_bonds": {"F to 2 Rh": 4, "F to 1 Rh": 3, "F to 3 Rh": 3}}, "search": "The learned potential PET-MAD began 18 scans and 40 guesses with the bonds half made, tried tops in 64 further arrangements of the spectators, and refined the lowest. DFT tried 3 of its lowest paths, and a lower one may exist. Moves between sites, of the spectators too, are taken to be faster than the step.", "known_errors": ["Against 15 barriers of small molecules on Ru, Rh, Ir and NiAl, derived from measurements (three are those of functionals that match molecular beams, one of them RPBE), the mean absolute error was 0.41 eV (46% of the mean size) in rev-vdW-DF2, 0.50 (55%) in r²SCAN+rVV10, 0.35 (39%) in optB88-vdW and 0.16 (18%) in RPBE. On average rev-vdW-DF2 put the 7 from the gas 0.56 eV (77%) too low, the 5 splittings on the surface 0.29 eV (31%) too low and the 3 recombinations 0.28 eV (22%) too high. In rev-vdW-DF2, 29 differences between them of over 0.2 eV (0.87 on average) were 58% off, and 86% had the right sign. So rev-vdW-DF2 missed our pass mark (0.2 eV and 25%, with differences under 50% off and 85% right in sign). RPBE met it. Trends between faces are barely tested. No measured case had a halogen, a precursor or a large ligand, or was on Mo or a silicide.", "That check is of clean faces. Among spectators only two values were checked, water's binding among O on Ru and CO's barrier to burning among O on Rh (with 0.44 of a layer, against the measured 0.5), and the mean absolute error was 0.18 eV (20% of the mean size) in rev-vdW-DF2, 0.33 (37%) in r²SCAN+rVV10, 0.18 (21%) in optB88-vdW and 0.27 (30%) in RPBE. These are too few for a pass.", "A lower arrangement may exist. A fragment that is no step's reactant has seldom had such a start.", "Of 161 random states and tops on covered faces, a search twice as long from another seed found one lower by over 0.1 eV for 29 (18%), by 1.12 eV at most, and only a higher one for 25. It found one for 1 of the 2 that had none.", "In 14 random cases with no spin in the narrower cells, VASP's r²SCAN+rVV10 gave the saddles' heights over their two ends within 0.008 eV of this program's on average (1.0% of their mean size), and 0.04 eV at worst."], "outcome": "The top is a saddle that was converged on DFT's forces, with a negative curvature along its mode. DFT relaxations from its two sides gave the structures before and after it. Those could stop at 0.05 eV/Å, so either may be a shelf and no true minimum.", "top_above_the_reactants_eV": {"covered": {"rev-vdW-DF2": 0.81, "r²SCAN+rVV10": 0.81, "optB88-vdW": 0.9, "RPBE": 1.26, "range": "0.45 eV, 48% of their mean size (0.09 eV without RPBE)"}}, "top_above_the_free_molecule_eV": {"covered": {"rev-vdW-DF2": -0.88, "r²SCAN+rVV10": -1.08, "optB88-vdW": -0.83, "RPBE": 0.73, "range": "1.81 eV, 206% of their mean size (0.25 eV without RPBE)", "signs": "differ, but only by RPBE's"}}, "top_above_the_products_eV": {"covered": {"rev-vdW-DF2": 0.53, "r²SCAN+rVV10": 0.56, "optB88-vdW": 0.54, "RPBE": 0.45, "range": "0.11 eV, 21% of their mean size (0.03 eV without RPBE)"}}, "reaction_energy_eV": {"covered": {"rev-vdW-DF2": 0.28, "r²SCAN+rVV10": 0.25, "optB88-vdW": 0.36, "RPBE": 0.81, "range": "0.56 eV, 132% of their mean size (0.11 eV without RPBE)", "signs": "agree"}}, "rates": {"about": "By transition-state theory, at kT/h over the highest in free energy of the top and the two sides, with no tunnelling, diffusion or count of equivalent paths. Where two fragments meet, a constant is per site, and is to be multiplied by both coverages. The adsorbate's atoms vibrate harmonically on a rigid slab, with imaginary modes and those under 50 cm⁻¹ raised to that, which understates the entropy of what is loosely bound. They leave out the layer's own vibrations and the entropy of its arrangements.", "°C": [200, 300, 400], "forward": {"rev-vdW-DF2_zero_point_change_to_the_top_eV": -0.18, "rev-vdW-DF2_prefactor_over_the_top_at_300_°C_per_s": "1.2e+12", "log10_rate_constant_per_s": {"rev-vdW-DF2": [5.3, 6.5, 7.4], "r²SCAN+rVV10": [5.3, 6.5, 7.4], "optB88-vdW": [4.3, 5.7, 6.7], "RPBE": [0.5, 2.6, 4.0], "range": [4.8, 3.9, 3.4], "range_without_RPBE": [1.0, 0.8, 0.7]}}, "backward": {"rev-vdW-DF2_zero_point_change_to_the_top_eV": -0.02, "rev-vdW-DF2_prefactor_over_the_top_at_300_°C_per_s": "1.6e+13", "log10_rate_constant_per_s": {"rev-vdW-DF2": [7.7, 8.7, 9.5], "r²SCAN+rVV10": [7.4, 8.5, 9.3], "optB88-vdW": [7.7, 8.7, 9.4], "RPBE": [8.6, 9.5, 10.1], "range": [1.2, 1.0, 0.8], "range_without_RPBE": [0.3, 0.2, 0.2]}}, "from_the_gas": {"about": "Of an ideal gas that is trapped at every collision, and then either leaves or takes this step, on 15 sites a nm². It assumes a free way to where the path begins, which may be a ready hole in the layer, so the real chance may be orders of magnitude lower.", "collisions_per_site_and_s_at_10_Pa": [6500.0, 5900.0, 5400.0], "log10_chance_per_collision_if_the_way_in_is_free": {"rev-vdW-DF2": [0.0, 0.0, 0.0], "r²SCAN+rVV10": [0.0, 0.0, 0.0], "optB88-vdW": [0.0, 0.0, 0.0], "RPBE": [-11.3, -10.0, -9.1], "range": [11.3, 10.0, 9.1], "range_without_RPBE": [0.0, 0.0, 0.0]}}}, "in_rev-vdW-DF2": {"apart": {"CH3CH2I*": "I to 3 Rh", "CH3CHI*": "C to 1 Rh; I to 3 Rh", "H*": "H to 3 Rh"}, "along_the_path": {"before": {"eV_against_the_top_on_the_structures_mesh": -0.7, "parting_C5–H7_Å": 1.1, "bonded": "I to 3 Rh"}, "top": {"eV_against_the_top_on_the_structures_mesh": 0.0, "parting_C5–H7_Å": 1.55, "bonded": "C to 1 Rh; H to 1 Rh; I to 3 Rh"}, "after": {"eV_against_the_top_on_the_structures_mesh": -0.27, "parting_C5–H7_Å": 2.22, "bonded": "C to 1 Rh; H to 3 Rh; I to 3 Rh"}}, "at_the_top": {"bonds_to_the_slab_Å": {"C5–Rh(s)": [2.23], "H7–Rh(s)": [1.66], "I8–Rh(s)": [2.69, 2.72, 3.05]}, "own_bonds_Å": {"C1–H2": 1.09, "C1–H3": 1.1, "C1–H4": 1.1, "C1–C5": 1.51, "C5–H6": 1.1, "C5–I8": 2.22}, "bader_charge_e": 0.65, "bader_charges_e": {"C1": 0.02, "H2": 0.11, "H3": 0.03, "H4": 0.07, "C5": -0.31, "H6": 0.18, "H7": 0.03, "I8": 0.52}, "work_function_eV": {"the_layer_alone": 7.8, "with_it": 6.41}, "wavenumbers_cm-1": "773i 65 71 116 171 181 232 259 330 400 472 946 988 1015 1072 1219 1352 1400 1428 1666 2919 2979 2985 3064", "to_the_nearest_spectators_Å": ["H6–F(l) 1.84", "H2–F(l) 2.04", "H2–F(l) 2.69"], "structure_Å": "C1 0.00 0.00 3.36; H2 0.44 -0.99 3.22; H3 -0.49 0.05 4.34; H4 0.81 0.75 3.35; C5 -1.00 0.38 2.30; H6 -1.44 1.38 2.42; H7 0.10 0.56 1.23; I8 -2.82 -0.89 2.29; Rh(s) -1.02 0.17 0.07; Rh(s) -3.74 0.14 -0.05; Rh(s) -2.41 -2.16 -0.05; F(l) -2.69 2.60 1.86; F(l) 0.19 -2.49 1.85; F(l) 2.59 -0.82 1.61"}}, "notes": ["The clean face's top is no saddle."], "doubts": ["The barrier to getting through the layer from the gas has no estimate here, and may be what limits this step.", "Some of these results are doubtful; see the notes after them."], "notes_on_the_results": {"doubts": ["In rev-vdW-DF2 1 of 6 starts of CH3CHI* didn't stay as they were. The lowest of those bonded to a spectator, or changed or pushed off one, 0.25 eV below the given state, which may be short-lived."]}, "run_times": ["a search for a fragment's layers with the learned potential PET-MAD (88 atoms): 1,709 s on 16 vCPUs (AMD EPYC).", "anneals by molecular dynamics, and relaxations with a learned potential, and not DFT (74 atoms): 104 s on one shared H100.", "relaxations with a learned potential, and not DFT (74 atoms): 1 s on one shared H100.", "rev-vdW-DF2 relaxation of a slab in our DFT code, 4 runs (74 atoms): 43 to 80 s each on 16 vCPUs (AMD EPYC).", "rev-vdW-DF2 single point on a slab in our DFT code, with a search for lower electronic states, 4 runs (74 to 82 atoms): 21 to 1,526 s each on 16 vCPUs (AMD EPYC, Intel Xeon).", "a search for a fragment's poses with the learned potential PET-MAD (72 atoms): 374 s on 16 vCPUs (AMD EPYC).", "a search for a step's saddles with the learned potential PET-MAD, 2 runs (72 to 82 atoms): 1,451 to 3,746 s each on 16 vCPUs (AMD EPYC).", "a search for a fragment's poses among spectators with the learned potential PET-MAD (82 atoms): 701 s on 16 vCPUs (Intel Xeon).", "rev-vdW-DF2 search for a saddle and its ends in our DFT code, with the learned potential PET-MAD choosing the steps (82 atoms): 1,054 s on 16 vCPUs (AMD EPYC).", "r²SCAN+rVV10 single point on a slab in our DFT code, with a search for lower electronic states, 2 runs (74 to 82 atoms): 263 to 402 s each on 16 vCPUs (Intel Xeon).", "optB88-vdW single point on a slab in our DFT code, with a search for lower electronic states, 2 runs (74 to 82 atoms): 88 to 104 s each on 16 vCPUs (Intel Xeon).", "RPBE single point on a slab in our DFT code, with a search for lower electronic states, 2 runs (74 to 82 atoms): 78 to 83 s each on 16 vCPUs (Intel Xeon).", "rev-vdW-DF2 force constants of an adsorbate by finite differences in our DFT code, 2 runs (82 atoms): 367 to 779 s each on 16 vCPUs (AMD EPYC, Intel Xeon)."]}